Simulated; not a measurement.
{"formula": "CaNiOTe", "space_group": "P2_1/m", "property": "refractive index and optical absorption", "method": {"name": "r²SCAN by independent particles, moved to HSE06's gap, without excitons, local fields, phonons or spin–orbit coupling", "program": "dft", "known_error": "We have no test on magnets, and in our tests on 54 other crystals with direct gaps over 1.2 eV, it missed the refractive index measured below the gap by 3% on average."}, "notes": ["Spin–orbit coupling, which is left out, narrows the band gap by an estimated 0.08 eV, and may move the onsets by as much.", "HSE06 can hold up moments and open a false gap in a compound that is really a metal, as many with one d electron or a mixed valence are.", "The onsets share the error of HSE06's gap. In our tests on 44 magnetic insulators of 3d metals, HSE06 missed the measured gap, mostly an edge of absorption, by 0.7 eV on average, and was usually too wide.", "The remaining notes are on the crystal's structure and ground state.", "r²SCAN can choose the wrong magnetic order, or give one to a crystal that really has none."], "caution": "Some of these results are doubtful; see the notes after them.", "values": {"refractive_index_at_long_wavelengths": 3.48, "electronic_permittivity": 12.4, "refractive_index_at_589_nm": 4.0, "refractive_index_at_589_nm_by_polarisation": {"along b": 3.73, "at 26° from a": 4.61, "at 26° from c": 3.69}, "birefringence_at_long_wavelengths": 1.375, "birefringence_at_589_nm": 0.924, "abbe_number": null, "onset_of_direct_absorption_at_1_per_μm_eV": 1.54, "onset_above_band_gap_eV": 0.2, "onset_of_direct_absorption_at_10_per_μm_eV": 1.62, "direct_absorption_at_589_nm_per_μm": 68, "efficiency_of_an_ideal_solar_cell_0.5_μm_thick_by_direct_absorption_percent": 26.3}, "structure": {"cell": {"a": 4.052, "b": 4.509, "c": 8.083, "beta": 90}, "sites": [["Ca", "2e", 0.2486, 0.25, 0.4464], ["Ni", "2e", 0.7269, 0.25, 0.8254], ["O", "2e", 0.7485, 0.25, 0.5838], ["Te", "2e", 0.7444, 0.25, 0.1407]], "relaxed_in": "r²SCAN", "starting_structure": "a calculated one from the Open Quantum Materials Database"}, "ground_state": {"method": "r²SCAN", "program": "dft", "energy_above_hull_meV_per_atom": 198, "magnetic_order": "antiferromagnetic"}, "notes_on_the_results": {"notes": ["Every transition is moved up by 0.79 eV, which makes the least direct gap 1.54 eV, as in HSE06. The band gap in HSE06 is 1.34 eV, and without phonons nothing is absorbed between the two.", "The transition across r²SCAN's least direct gap is weak: its Kane energy 2|p|²/m is 0.51 eV, as a mean over polarisations. The first transition at that point whose mean Kane energy is 1 eV or more lies 2.62 eV higher. But absorption is strong just above that gap, so the transition across the least direct gap doesn't describe the edge.", "Some polarisation reaches 1 per μm at 1.54 eV, and at 1.67 eV all of them do, a spread of 0.13 eV. The first polarisation lies along b and the last along c, 90° apart.", "Up to 9 eV, the mean ε₂, smoothed, has peaks of 28 at 2.0 eV and 7.2 at 6.5 eV.", "Light of 589 nm lies above the direct gap, so the index there is the real part of a complex one, which we haven't tested and which can change fast with the wavelength. The mean index doesn't rise from 656 nm to 486, where it is 5.38 and 3.03, so it has no Abbe number.", "The mean indices, the absorption, its onsets and the efficiency are from n and k averaged over the three principal polarisations, whose permittivities are the eigenvalues of the complex tensor. The electronic permittivity is the mean of those eigenvalues in the static limit, and so needn't be the mean index squared. At 589 nm the three polarisations have indices of 3.09, 3.73 and 5.18, and coefficients 4πk/λ of 7.3, 95 and 103 per μm. The principal polarisations aren't all linear here, so their indices differ from those of linear ones, which give the birefringence. The onsets that are given for single polarisations are for linear ones, which needn't be these. Where the polarisations differ much, a real film or powder can be far from their mean, depending on its grains' size and orientation. Strong transitions at lower photon energies push at least one polarisation's ε₁ near or below zero there. Local fields and those transitions' lifetimes would move and weaken that resonance, so the values at this wavelength are only rough.", "Sunlight (AM1.5G) offers 35.0 mA/cm² above the band gap of 1.34 eV, of which a film 500 nm thick on a mirror, with no reflection at its front, absorbs 27.5 by direct transitions. With only the radiative loss of a perfect absorber with that gap, a film's efficiency would be 26.3%. That is as uncertain as the absorption near the edge.", "The shift exceeds the gap that it corrects, so the strength of the absorption near the edge is uncertain. Where that absorption is strong, the index is uncertain too, even at long wavelengths. In a magnet one shift for all transitions is crude, and those within an ion's own shell, which colour many such crystals, are missing. If p, d or f levels of Te form a band edge, spin–orbit coupling mixes them, which can brighten a weak or forbidden transition, though not one that parity forbids, and can shrink the spread between polarisations.", "The remaining notes are on the crystal's structure and ground state.", "The crystal's relaxation began in space group P4/nmm with 8 atoms in the primitive cell, and didn't keep that symmetry.", "Without a U, the gap in r²SCAN of a compound with moments on an open d shell can be several times too narrow."]}, "run_times": {"this_property": ["HSE06 single point with band energies (16 atoms, 45 k-points, bands at 12 k-points, spin-polarised): 95 s on 16 vCPUs (AMD EPYC).", "r²SCAN single point with independent-particle optics, 2 runs (16 atoms, 140 k-points, spin-polarised): 35 s (1 k-point for the optics, 63 empty bands) and 15 min (99 empty bands) on 16 vCPUs (AMD EPYC).", "Together these used 4.5 vCPU-hours."]}}